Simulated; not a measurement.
{"formula": "Ni5IrGa6", "space_group": "C2/m", "property": "Bader charges", "method": {"name": "r²SCAN, with Bader's analysis of the density", "program": "our DFT code", "known_error": "In our tests on over 100 crystals, our DFT code's and VASP's mean charges of an element differed by 0.01 e in the median, and by about 0.3 e at most, in perchlorates, where our DFT code's match a calculation with all the electrons."}, "notes": ["Sites are numbered by element in the order of the structure's list, and are given only where an element's atoms differ by 0.05 e or more.", "A Bader charge is not an oxidation state: in a salt it's usually smaller, and in an alloy it also counts how the atoms share the space.", "Our own script averages the atoms' charges, and gives any maximum of the density on a bond between two like atoms of a non-metal or metalloid to those atoms.", "Electrons between the atoms, as in an electride, count as an atom's unless the density has a maximum there.", "The values leave out spin–orbit coupling."], "structure": {"cell": {"a": 13.025, "b": 5.679, "c": 4.171, "beta": 106.62}, "sites": [["Ni", "2a", 0, 0, 0], ["Ni", "4i", 0.1678, 0, 0.6451], ["Ni", "4i", 0.3385, 0, 0.3565], ["Ir", "2b", 0, 0.5, 0], ["Ga", "4h", 0, 0.237, 0.5], ["Ga", "8j", 0.1715, 0.244, 0.1573]], "relaxed_in": "r²SCAN", "starting_structure": "a calculated one from the Alexandria database"}, "values": {"mean_charges_e": {"Ni": -0.3, "Ir": -1.18, "Ga": 0.44}, "charges_of_unlike_sites_e": {"Ni1": -0.23, "Ni2": -0.39, "Ni3": -0.24, "Ga1": 0.51, "Ga2": 0.41}, "mean_basin_volumes_Å3": {"Ni": 12.0, "Ir": 18.6, "Ga": 11.5}}, "ground_state": {"method": "r²SCAN", "program": "our DFT code", "energy_above_hull_meV_per_atom": 62, "magnetic_order": "none"}, "run_times": {"this_property": ["Our DFT code, r²SCAN single point with Bader charges (12 atoms, 576 k-points): 33 s on 16 vCPUs (Intel Xeon)."]}}